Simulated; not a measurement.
{"formula": "MgHf", "space_group": "Pmmn", "property": "orbital make-up of the electronic states", "method": {"name": "r²SCAN, with Löwdin's projections of the states", "program": "our DFT code", "known_error": "In our tests on 61 crystals, our DFT code and VASP agreed within 0.05 eV on a centre and 1 point on a share nine times in ten, but another choice of orbitals often changes a share by 10 to 60% of itself, and typically moves a centre by 0.1 eV, or by 0.3 for an early metal's d and 0.7 for a metal's p."}, "notes": ["Our DFT code projects the states on free atoms' orbitals, made orthogonal by Löwdin's method, and our own script averages over energy, so counts and shares are approximate.", "A shell's centre is the mean energy of the middle 80% of its filled states, over all its element's atoms, and its marks are the means around their 10% and 90% points. Its count includes its share of the bonds, so a formally empty shell has one too.", "Energies are from the Fermi level, and states are counted down to −17 eV. A shell may have gaps between its marks, so its centre is a mean and needn't be a level. Weight in a distant band can pull a mark far out, and the centre too.", "Densities of states are of both spins, and are converged to about 5%, except beside narrow peaks and in dips. Those at the Fermi level are averaged over about 0.1 eV, so beside a steep edge they take in its tail.", "The rest of the states lies in shells that aren't named, such as most elements' outer s, or in no orbital, as between the atoms. Most metals' empty p shells aren't projected on, so their neighbours' counts and shares take in part of that weight.", "These states are calculated without spin–orbit coupling, which would split Hf 5d."], "caution": "The crystal's structure or ground state is in some doubt; see the notes after the results.", "structure": {"origin_choice": 2, "cell": {"a": 3.114, "b": 5.139, "c": 11.165}, "sites": [["Mg", "2a", 0.25, 0.25, 0.0508], ["Mg", "2b", 0.25, 0.75, 0.2035], ["Hf", "2a", 0.25, 0.25, 0.5406], ["Hf", "2b", 0.25, 0.75, 0.6948]], "relaxed_in": "r²SCAN", "starting_structure": "a calculated one from the Open Quantum Materials Database"}, "values": {"filled_shells": {"Hf 5d": {"electrons_per_atom": 3.3, "centre_eV": -1.61, "lower_mark_eV": -3.3, "upper_mark_eV": -0.4}}, "states_at_the_fermi_level_per_eV_per_atom": 0.5, "mean_states_per_eV_per_atom_in_ranges_from_the_fermi_level": {"−1.5 to 0 eV": 0.73, "−0.3 to 0 eV": 0.52, "0 to 0.3 eV": 0.71, "0 to 1.5 eV": 0.74}, "shares_at_the_fermi_level_percent": {"Hf 5d": 76, "the rest": 24}, "states_at_the_fermi_level_per_eV_per_atom_of_its_element": {"Hf 5d": 0.77}}, "ground_state": {"method": "r²SCAN", "program": "our DFT code", "energy_above_hull_meV_per_atom": 42, "magnetic_order": "none"}, "notes_on_the_results": {"notes": ["Within 1.5 eV of the Fermi level the density of states, per eV and atom and averaged over about 0.1 eV, is highest (1.04) at −0.55 eV. It stays above half of that from −2.53 to −0.18 eV, which reaches beyond those 1.5 eV. Within 1.5 eV of the Fermi level it is lowest (0.43) at −0.05 eV.", "The remaining notes are on the crystal's structure and ground state.", "The crystal lies 42 meV per atom above another structure of this formula, one from Alexandria in space group P4/nmm."]}, "run_times": {"this_property": ["Our DFT code, r²SCAN single point with density of states (8 atoms, 308 k-points, 1,638-point k-mesh for the density of states): 65 s on 16 vCPUs (Intel Xeon)."]}}